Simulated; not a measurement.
{"formula": "ScGe2TaO8", "space_group": "I-4m2", "property": "relaxed structure and formation energy", "method": {"name": "r²SCAN", "program": "dft", "known_error": "On oxides and halides in our tests, it missed measured formation enthalpies by 0.07 eV per atom and volumes by 1% on average. Its competing phases and elements may have used any of our builds. Put on one zero, their energies agreed within 0.13 meV per atom in nine of ten, but about one magnetic run in fifty ended in another state."}, "notes": ["A learned potential took the relaxation's first steps, and DFT finished it. No distortion of lower symmetry was looked for, except any that an order of spins or orbitals brings, so the crystal may be unstable against one.", "The values with spin–orbit coupling rest on a further run, with no atom moved. All the others leave it out.", "The hull is built from a list of measured and predicted phases of these elements, in the same method. Most of those were relaxed by a learned potential and then loosely by DFT, which in a few left the potential's cell as it was.", "In our tests the cohesive energies of 22 transition metals missed by 0.4 eV per atom on average, and a compound carries its elements' errors in proportion.", "A label such as Ge1 counts that element's sites, in the structure's order.", "Our list of phases has no other structure of this formula, so none was compared.", "In a wide-gap oxide of Ti, V, Nb, Ta, Mo or W, the gap in r²SCAN is typically 0 to 15% below the measured edge of absorption, by our tests."], "structure": {"cell": {"a": 6.572, "c": 6.209}, "sites": [["Sc", "2a", 0, 0, 0], ["Ge", "2b", 0, 0, 0.5], ["Ge", "2c", 0, 0.5, 0.25], ["Ta", "2d", 0, 0.5, 0.75], ["O", "8i", 0.1965, 0, 0.3125], ["O", "8i", 0.3163, 0, 0.9526]], "relaxed_in": "r²SCAN", "before_relaxation": {"source": "a calculated one from the Alexandria database", "space_group": "I-4m2", "cell": {"a": 6.64, "c": 6.266}, "sites": [["Sc", "2a", 0, 0, 0], ["Ge", "2b", 0, 0, 0.5], ["Ge", "2c", 0, 0.5, 0.25], ["Ta", "2d", 0, 0.5, 0.75], ["O", "8i", 0.1958, 0, 0.3108], ["O", "8i", 0.3167, 0, 0.9539]]}}, "values": {"formation_energy_eV_per_atom": -2.573, "energy_above_hull_meV_per_atom": 76, "cohesive_energy_eV_per_atom": 6.11, "band_gap_eV": 4.36, "gap_is_direct": false, "least_direct_gap_eV": 4.73, "density_g_per_cm3": 6.18, "volume_Å3_per_atom": 11.17, "magnetic_order": "none", "formation_energy_with_spin_orbit_eV_per_atom": -2.571, "band_gap_with_spin_orbit_eV": 4.34, "least_direct_gap_with_spin_orbit_eV": 4.61, "dimensions_of_bonding": 3, "is_polar": false, "nearest_neighbours_Å": {"Ge–O": 1.74, "Ta–O": 2.03, "Sc–O": 2.1}, "neighbours": {"Sc": "8 O (4 at 2.10 and 4 at 2.33 Å)", "Ge1": "4 O at 1.74 Å [GeO₄ tetrahedron, angles 96 to 117°]", "Ge2": "4 O at 1.74 Å [GeO₄, with angles of 88 and 121°]", "Ta": "8 O (4 at 2.03 and 4 at 2.21 Å)", "O1": "1 Ge at 1.74 Å, 1 Ta at 2.03 Å (Ge–O–Ta 149°) and 1 Sc at 2.33 Å", "O2": "1 Ge at 1.74 Å, 1 Sc at 2.10 Å and 1 Ta at 2.21 Å"}, "shortest_distances_of_other_pairs_Å": {"Sc–Ge": 3.1, "Ge–Ta": 3.1, "Sc–Ta": 3.63, "Ge–Ge": 3.63}, "lowest_mixture_of_other_formulas": [{"formula": "GeO2", "space_group": "P4_2/mnm", "share_of_atoms": 0.5, "formation_energy_eV_per_atom": -1.818, "structure_is_from": "the Materials Project"}, {"formula": "ScTaO4", "space_group": "P2/c", "share_of_atoms": 0.5, "formation_energy_eV_per_atom": -3.481, "structure_is_from": "the Materials Project"}], "energy_above_that_mixture_meV_per_atom": 76}, "notes_on_the_results": {"notes": ["Through its 8 O, Sc shares edges with 2 Ge and 4 Ta, and corners with 4 Ge. Through its 4 O, Ge1 shares edges with 2 Sc, and corners with 4 Ta. Through its 4 O, Ge2 shares edges with 2 Ta, and corners with 4 Sc. Through its 8 O, Ta shares edges with 4 Sc and 2 Ge, and corners with 4 Ge.", "The formation energy is relative to hcp Sc (ferromagnetic in r²SCAN, unlike the real metal; the moments lower that metal by about 40 meV per Sc atom), diamond Ge, bcc Ta and O₂ molecules.", "No moments survive from a start with parallel spins.", "The band gap is indirect, from Γ to the zone-boundary point k = (0.5, 0.5, 0). The least direct gap lies at a point near k = (0.25, 0, 0). Here k is in the reciprocal axes of the conventional cell."]}, "run_times": {"relaxation_and_ground_state": ["The learned potential PET-MAD, first guess at the structure, which DFT may not use (12 atoms): 13 s on 4 vCPUs (AMD EPYC).", "r²SCAN single point, 3 runs (12 atoms): from 6 s (45 k-points) to 14 s (256 k-points) on 4 vCPUs (AMD EPYC), summing to 30 s.", "r²SCAN relaxation (12 atoms, 4×4×4 k-mesh, 5 steps): 9 s on 4 vCPUs (AMD EPYC).", "r²SCAN single point with band energies, 3 runs (12 atoms, 4×4×4 k-mesh): from 8 s (bands at 10 k-points) to 16 s (bands at 59 k-points) on 4 vCPUs (AMD EPYC), summing to 33 s.", "r²SCAN+SOC single point with band energies (12 atoms, 45 k-points, bands at 11 k-points): 14 s on 4 vCPUs (AMD EPYC).", "Together these used 6.6 vCPU-minutes."]}}